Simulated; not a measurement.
{"formula": "Cr4RuPd", "space_group": "F-43m", "property": "plasma frequency and Fermi velocity", "method": {"name": "r²SCAN", "program": "The DFT code and BoltzTraP2 26.3.1", "known_error": "In our tests on 28 metals, its plasma frequencies missed the measured ones by 13% in the median and were mostly too high, most of all in the magnets Fe and FeSn, at 1.7 and 2.6 times the measured."}, "notes": ["BoltzTraP2 interpolated the bands from 104 irreducible k-points. The sums over the Fermi surface are at 300 K, without spin–orbit coupling. The plasma frequency is Drude's, unscreened. All electrons are taken to have one mean free path λ, which isn't calculated. Correlations that make electrons heavier are left out."], "values": {"plasma_frequency_eV": 3.46, "rms_fermi_velocity_1e5_m_per_s": 3.14, "resistivity_times_mean_free_path_1e-16_ohm_m2": 17.1}, "structure": {"cell": {"a": 6.654}, "sites": [["Cr", "16e", 0.6233, 0.6233, 0.6233], ["Ru", "4a", 0, 0, 0], ["Pd", "4c", 0.25, 0.25, 0.25]], "relaxed_in": "r²SCAN", "starting_structure": "a calculated one from the Alexandria database"}, "ground_state": {"method": "r²SCAN", "program": "dft", "energy_above_hull_meV_per_atom": 307, "magnetic_order": "none"}, "notes_on_the_results": {"notes": ["On their own k-mesh, these sums have 0.57 states per eV and atom at the Fermi level."]}, "run_times": {"this_property": ["r²SCAN single point with band energies, 3 runs (6 atoms, 9×9×9 k-mesh): from 9 s (bands at 45 k-points) to 49 s (bands at 320 k-points) on 4 vCPUs (Intel Xeon), summing to 70 s.", "BoltzTraP2, band interpolation and Boltzmann transport, 2 runs (6 atoms, 6 bands): 19 s (104 irreducible k-points) and 20 s (45 irreducible k-points) on 4 vCPUs (Intel Xeon).", "Together these used 7.3 vCPU-minutes."]}}